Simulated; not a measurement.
{"series": "H atoms through sheets with a Stone–Wales defect", "what_changes": "the sheet", "about": "These values are gathered from the members' own records, and the series may have further members that aren't given here. A pair of members is compared in the methods that have both. The methods disagree on it if two put it in opposite orders, each by more than any stated margin, and it's otherwise too close to tell if one is within that margin. Signs are counted likewise. A percentage is null where the mean size is within the margin. Agreement between methods doesn't show that they're right.", "quantities": [{"quantity": "the barrier for one neutral atom to pass through, from where it lands on the upper face (0 where it falls into the opening; a low one can hide a deep trap, as it leaves out the energy to get away), in eV", "methods_and_checks": ["Plane-wave PAW DFT in VASP 6.6.1, on a neutral, free-standing sheet. r²SCAN+rVV10 (in TaS₂ and NbS₂, rev-vdW-DF2) relaxed the minima and paths, which the learned potential PET-MAD-S 1.6 proposed, and the other functionals are single points at its structures. Energies are static, with no zero-point terms. This kind missed its only measured barrier: r²SCAN+rVV10 gives 4.2 eV for H through flat graphene, four times the 1.0 eV that one lab infers for it (Sun et al., arXiv:1912.09220), perhaps of another process. H's binding to graphene is within 3% of a value inferred from its lifetime on graphite, and Si's bond in graphene's vacancy within 4% of its imaged length. Six of seven observed sites or moments are right. The exception is H on h-BN, which is seen on B in a thin film, and here rests unbonded. Nothing is checked for the chalcogenides, or for a barrier at a defect. The search can miss a lower path or minimum. Two random cases that were searched again, harder and from another seed, gave the same within 1 meV, which is too few to say how often. The cell's size is still untested for atoms. The other functionals are at the main one's lattice constant, so part of their spread is strain. In graphene and h-BN, RPBE gains about 0.8 eV for each Å by which the sheet's bonds lengthen in all, which can be most of a low barrier, and rev-vdW-DF2 a third of that. "], "members": [{"member": "graphene", "note": "In r²SCAN+rVV10 the top lies 1.0 eV over the free atom, so a landed atom leaves the sheet more easily than it passes, unless leaving has as high a barrier, which wasn't calculated.", "r²SCAN+rVV10": 2.9, "HSE06+D3(BJ)": 2.99, "rev-vdW-DF2": 3.08, "RPBE+D3(0)": 3.12}, {"member": "monolayer h-BN", "note": "In the atom's deepest minimum the rotated bond has turned back, so the defect is gone, which gains the sheet alone 7.1 eV in r²SCAN+rVV10. So no binding energy is given. In r²SCAN+rVV10 the top lies 0.3 eV over the free atom, so a landed atom leaves the sheet more easily than it passes, unless leaving has as high a barrier, which wasn't calculated.", "r²SCAN+rVV10": 1.41, "HSE06+D3(BJ)": 1.5, "rev-vdW-DF2": 1.41, "RPBE+D3(0)": 1.39}], "agreement": {"margin": 0.1, "all methods": {"on_each_member's_sign": {"agree": 2, "disagree": 0}, "on_each_pair's_order": {"agree": 1, "disagree": 0}}, "HSE06+D3(BJ) against r²SCAN+rVV10": {"on_each_member's_sign": {"agree": 2, "disagree": 0}, "on_each_pair's_order": {"agree": 1, "disagree": 0}, "mean_difference": 0.09, "mean_absolute_difference_as_percent_of_the_mean_size": 4.2, "mean_absolute_difference_in_changes_between_members_as_percent_of_their_mean_size": 0.0}, "rev-vdW-DF2 against r²SCAN+rVV10": {"on_each_member's_sign": {"agree": 2, "disagree": 0}, "on_each_pair's_order": {"agree": 1, "disagree": 0}, "mean_difference": 0.09, "mean_absolute_difference_as_percent_of_the_mean_size": 4.2, "mean_absolute_difference_in_changes_between_members_as_percent_of_their_mean_size": 12.1}, "RPBE+D3(0) against r²SCAN+rVV10": {"on_each_member's_sign": {"agree": 2, "disagree": 0}, "on_each_pair's_order": {"agree": 1, "disagree": 0}, "mean_difference": 0.1, "mean_absolute_difference_as_percent_of_the_mean_size": 5.6, "mean_absolute_difference_in_changes_between_members_as_percent_of_their_mean_size": 16.1}}}]}